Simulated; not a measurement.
{"formula": "SrNiPdSb2", "space_group": "P4/nmm", "property": "Bader charges", "method": {"name": "r²SCAN, with Bader's analysis of the density", "program": "our DFT code", "known_error": "In our tests on over 100 crystals, our DFT code's and VASP's mean charges of an element differed by 0.01 e in the median, and by about 0.3 e at most, in perchlorates, where our DFT code's match a calculation with all the electrons."}, "notes": ["Sites are numbered by element in the order of the structure's list, and are given only where an element's atoms differ by 0.05 e or more.", "A Bader charge is not an oxidation state: in a salt it's usually smaller, and in an alloy it also counts how the atoms share the space.", "Our own script averages the atoms' charges, and gives any maximum of the density on a bond between two like atoms of a non-metal or metalloid to those atoms.", "Electrons between the atoms, as in an electride, count as an atom's unless the density has a maximum there.", "The values leave out spin–orbit coupling."], "values": {"mean_charges_e": {"Sr": 1.42, "Ni": -0.27, "Pd": -0.75, "Sb": -0.2}, "charges_of_unlike_sites_e": {"Sb1": 0.01, "Sb2": -0.42}, "mean_basin_volumes_Å3": {"Sr": 19.2, "Ni": 16.5, "Pd": 22.8, "Sb": 26.3}}, "structure": {"origin_choice": 2, "cell": {"a": 4.549, "c": 10.745}, "sites": [["Sr", "2c", 0.25, 0.25, 0.2358], ["Ni", "2a", 0.75, 0.25, 0], ["Pd", "2c", 0.25, 0.25, 0.6387], ["Sb", "2b", 0.75, 0.25, 0.5], ["Sb", "2c", 0.25, 0.25, 0.8882]], "relaxed_in": "r²SCAN", "starting_structure": "a calculated one from the Open Quantum Materials Database"}, "ground_state": {"method": "r²SCAN", "program": "our DFT code", "energy_above_hull_meV_per_atom": 31, "magnetic_order": "none"}, "run_times": {"this_property": ["Our DFT code, r²SCAN single point with Bader charges (10 atoms, 384 k-points): 33 s on 4 vCPUs (AMD EPYC)."]}}